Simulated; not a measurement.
{"formula": "CaTiTeO6", "space_group": "P312", "property": "point defect", "of": {"defect": "Ca on Ti's site"}, "method": {"name": "r²SCAN supercell at one k-point, searched from several starting structures in PBEsol, corrected for its size, and set against HSE06's band edges", "program": "VASP 6.6.1, with our DFT code for the band edges and the permittivity, and pydefect 0.10.1 for the correction", "known_error": "This sort of defect wasn't checked systematically, but donors' levels deeper than 0.1 eV were 0.4 eV from measured ones on average, and anion vacancies' 0.6 eV, and localised holes were up to 0.8 eV too deep; formation energies were 0.5 eV off for Schottky and Frenkel pairs, nearly all in halides, and a like calculation of neutral oxygen vacancies was 0.8 eV off."}, "notes": ["Charges from 0 to −2 were calculated, in a supercell of 72 atoms whose images lie 10.0 Å apart. There, at one mean-value k-point, away from Γ, VASP relaxed ten defect structures with PBEsol, and then, with r²SCAN, the best at each charge that the defect held. A relaxation stops, often at its first step in the second functional, once it is predicted to gain under 4 meV more in the first or 8 meV in the second, and that gain is counted. One that runs out of steps may have up to 50 meV left. The size correction (after Kumagai and Oba) uses a static permittivity of 9.3 to 15.8 by axis.", "O₂ is taken as no richer than at 1000 K and 1 bar, and all else is at 0 K.", "Only the nearest neighbours are listed, so longer bonds may be left out. In such a compound of Ti, HSE06's gap may be too wide as well as too narrow, and the levels' depths err with it. The edges' error also passes into the formation energies of charged states, and of those with a shallow or localised carrier.", "The remaining notes are on the crystal's structure and ground state.", "In a wide-gap oxide of Ti, V, Nb, Ta, Mo or W, the gap in r²SCAN is typically 0 to 15% below the measured edge of absorption, by our tests."], "caution": "Some of these results are doubtful; see the notes after them.", "structure": {"cell": {"a": 5.16, "c": 5.007}, "sites": [["Ca", "1a", 0, 0, 0], ["Ti", "1d", "1/3", "2/3", 0.5], ["Te", "1f", "2/3", "1/3", 0.5], ["O", "6l", 0.3758, 0.0061, 0.7131]], "relaxed_in": "r²SCAN", "starting_structure": "a calculated one, made by putting other elements into a structure from the Materials Project or the Crystallography Open Database and relaxing it with the learned potential PET-OMat"}, "values": {"host_band_gap_eV": 4.29, "stable_charges": [0, -1, -2], "further_charges_may_be_stable": true, "transition_levels": [{"charges": "0/-1", "above_valence_band_eV": null, "below_conduction_band_eV": null}, {"charges": "-1/-2", "above_valence_band_eV": 2.25, "below_conduction_band_eV": 2.05, "kind": "hole localised at the defect"}], "formation_energy_with_fermi_level_at_valence_band_top_eV": {"0": null, "-1": 6.33, "-2": 8.58}, "formation_energy_with_fermi_level_in_mid_gap_eV": 4.19, "growth_for_these_energies": {"favours_the_defect": "most", "chemical_potentials_from_elements_at_0_K_eV": {"Ca": -6.04, "Ti": -7.9}, "in_equilibrium_with": ["O₂ gas at 1000 K and 1 bar", "solid Ca₃TeO₆ from the Materials Project", "solid Ca₅Te₃O₁₄ from the Materials Project"]}, "opposite_growth": {"chemical_potentials_from_elements_at_0_K_eV": {"Ca": -6.56, "Ti": -7.78}, "in_equilibrium_with": ["solid TiO₂ from the Materials Project", "solid TiTe₃O₈ from the Materials Project"], "adds_to_formation_energy_eV": 0.65}, "unpaired_electrons": {"-1": 1, "-2": 0}, "capture_of_a_carrier": {"charge_before": -1, "captures": "electron", "zero_phonon_line_eV": 2.05, "relaxation_energy_eV": 1.31, "mean_phonon_energy_meV": 58, "huang_rhys_factor": 22.4, "classical_barrier_to_nonradiative_capture_eV": 0.11, "emission_peak_if_radiative_eV": 0.74, "emission_width_at_300_K_eV": 0.72}}, "ground_state": {"method": "r²SCAN", "program": "our DFT code", "energy_above_hull_meV_per_atom": 0, "magnetic_order": "none"}, "notes_on_the_results": {"notes": ["Aligned by the mean electrostatic potential, HSE06's valence-band top lies 0.78 eV below r²SCAN's, and its conduction-band bottom 0.46 eV above r²SCAN's, whose gap is 3.06 eV with the supercell's settings. These values leave out spin–orbit coupling, which hardly changes the ground state's gap. Unless it is said below, a deep level stays put while those edges move, so its depth changes by that edge's shift.", "The level (0/−1) isn't given: a further hole may well be held like the one before it, but this method can't show how deeply. At the level (−1/−2) the hole is localised on a pair of O that were 2.63 Å apart. Its energy is taken from the orbital that it empties, in the distorted cell with that orbital filled, since r²SCAN would spread it out, and moves with the valence-band top from r²SCAN to HSE06. It isn't known whether the defect can turn positive.", "At a charge of −2, it has 6 O at 2.23 Å, where Ti had 6 O at 1.97 Å. At a charge of −1 the defect has the localised hole. It is shared by two O, which close from 2.63 to 2.33 Å and hold 53% and 34% of its orbital.", "At a charge of 0 it or the atoms near it can rearrange, but the best such structure that was found misses being stable by 0.57 eV where it comes nearest: it has 6 O at 2.15 to 2.21 Å, where Ti had 6 O at 1.97 Å, and lies 0.4 Å off the site.", "At a charge of −1 the defect can capture an electron from the conduction-band bottom, which frees 2.05 eV. The atoms then move, by 3.1 amu^½ Å in mass-weighted distance, and give 1.31 eV to phonons, so the emission peaks at 0.74 eV. Of that relaxation, 0.35 eV is the correction for the cell's size, mostly for the ions' polarisation beyond it. The motion and its forces are only those within the cell. By the forces that set off that motion, the phonons' mean energy is 58 meV, and so the Huang–Rhys factor is 22. That makes the band 0.65 eV wide at half its height in the cold, and 0.72 eV at 300 K. The two states' parabolas cross 0.11 eV up, which is the classical barrier to capture without light. Any error in HSE06's gap passes into these energies. Stiff modes rule the phonons' mean energy, so the Huang–Rhys factor is a lower bound. In our tests in GaN, this method's emission peaks were 0.15 to 0.9 eV too low.", "These further numbers aren't settled. By r²SCAN's own states, at 0, −1 and −2, without the trapped one, (0/−1) lies 0.04 eV inside the valence band.", "By this method a hole also traps itself in the perfect crystal, by 0.71 eV, so no more than the rest of its depth binds it to the defect.", "These numbers aren't settled, and are only for information. With the Fermi level at the valence-band top, the formation energy came out at 6.15 eV or less at a charge of 0. A bound isn't a run's energy, but that of the next charge with a weakly bound carrier added."]}, "run_times": {"this_property": ["Our DFT code, r²SCAN single point (9 atoms, 96 k-points): 6 s on 4 vCPUs (AMD EPYC).", "Our DFT code, HSE06 single point with band energies (9 atoms, 4×4×4 k-mesh, bands at 2 k-points): 20 s on 16 vCPUs (AMD EPYC).", "Our DFT code, r²SCAN single point with band energies (9 atoms, 6×6×6 k-mesh, bands at 4 k-points): 8 s on 4 vCPUs (AMD EPYC).", "Our DFT code, r²SCAN DFPT Γ-point phonons, permittivity and Born charges with their ground state (9 atoms, 96 k-points, further k-points of its own for the field's response): 18 s on 16 vCPUs (AMD EPYC).", "pydefect, finite-size charge corrections, 15 runs: 2 to 5 s each on 4 vCPUs (Intel Xeon), summing to 39 s.", "Its runs, timed or not, include those on the perfect crystal, and any on an element, but not those behind its hull of competing phases."]}}